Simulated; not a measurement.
{"material": "Pca2₁ HfO₂(110) on Fm-3m Pd(111)", "what": "A dielectric film's permittivity, and the inverse capacitance of its ideal interface, calculated in r²SCAN+rVV10", "check_against_measurements": "The interface capacitance from this method failed its check against measurements, so it is only an ideal, abrupt interface's and shouldn't be taken for a real device's. On six measured capacitors it did worse than guessing, being about 60 m²/F too low for two of amorphous Al₂O₃, for which sapphire stood in, and from 7 too low to 9 too high for the others. The permittivities were far better than guessing, but also missed the bars that were set beforehand: the static one through a few crystals with soft modes, and the electronic one narrowly.", "cell": {"method": "Both lattices are from r²SCAN+rVV10 in VASP, and the electrode is strained to fit the film. This is the pair's smallest fit, whose faces needn't be those that would grow. The learned potential PET-MAD, with D3's dispersion, relaxed 64 placings and chose the endings and how the two lie. r²SCAN+rVV10 in our DFT code then relaxed the stack to 0.01 eV/Å, within any symmetry that it nearly had, and with the electrode's last 3 Å held where that potential left it. The DFT runs have no spin. It wasn't searched for unstable modes, and nothing tests whether the two would react.", "film": {"bulk_lattice_lengths_A": [5.223, 5.015, 5.037], "atoms": 144, "thickness_between_outer_atoms_A": 20.3, "plane_at_the_interface_before_relaxing": "4 Hf and 6 O"}, "electrode": {"bulk_lattice_lengths_A": [3.897, 3.897, 3.897], "atoms": 55, "thickness_between_outer_atoms_A": 9.1, "plane_at_the_interface_before_relaxing": "11 Pd", "strain_in_the_plane": "+3.3% and −2.4%"}, "shortest_distance_across": "2.07 Å, from the electrode's Pd to the film's O"}, "definitions": "The permittivity is along the film's normal. For a film of thickness t, 1/C per area is t/(ε ε₀) plus this one interface's inverse capacitance, and a capacitor's other interface adds its own. t counts from where the film would begin if all its atoms had the density of its middle, and each Å by which that plane is moved into the film adds 11.29/ε m²/F. A negative value only means that the film acts thinner than t. The added oxide thickness is the same quantity in Å of SiO₂. The electrode's imperfect screening is included. A small part of that, the Fermi level's rise within its bands, was worked out from its levels outside the program. Here t counts from 1.17 Å above the electrode's highest atom. Our DFT code's own output counts t from the input's dielectric_boundary, midway between the two sides, and lacks that small part, so it prints another value.", "with_relaxed_ions": {"method": "r²SCAN+rVV10, on 4×3 k-points with 0.15 eV of Gaussian smearing. A charged sheet over the film draws in 3×10¹² electrons per cm², and the values come from a straight line through the potential's change in the film. The ions relax in its field, at 0 K, with the film free along its normal and in shear but clamped in its plane. Constant forces cancel those that the first relaxation left.", "program": "Our DFT code (PAW, 500 eV)", "known_error": "The permittivity was a median of 4% from measurements at room temperature, on 39 crystals, but four of the five measured above 30 came out 18 to 110% too high. The inverse capacitance failed its check, and in trials on about 40 stacks a thicker film, a tighter relaxation or an electrode's finer k-mesh moved it by up to 0.8 m²/F, but for one that then fell into another structure.", "errors_from_the_lines_bend_and_any_leak_alone": {"permittivity": 0.08, "inverse_capacitance_m2_per_F": 0.02}, "static_permittivity": 20.8, "inverse_interface_capacitance_m2_per_F": 0.6, "added_oxide_thickness_A": 0.2}, "with_frozen_ions": {"method": "r²SCAN+rVV10, on 4×3 k-points with 0.15 eV of Gaussian smearing. A charged sheet over the film draws in 3×10¹² electrons per cm², and the values come from a straight line through the potential's change in the film. The ions are frozen.", "program": "Our DFT code (PAW, 500 eV)", "known_error": "The permittivity was 5% too high on average, against 36 measured crystals. This inverse capacitance wasn't compared with measurements. A k-mesh twice as fine moved it by up to 0.3 m²/F on ten electrodes. VASP repeated it within 0.5 on five of the six stacks that had a value in both codes.", "errors_from_the_lines_bend_and_any_leak_alone": {"permittivity": 0.008, "inverse_capacitance_m2_per_F": 0.05}, "electronic_permittivity": 4.78, "inverse_interface_capacitance_m2_per_F": -0.3, "added_oxide_thickness_A": -0.1}, "bulk_crystal": {"method": "The dielectric response of the film's bulk crystal in r²SCAN+rVV10, along the film's normal, at 0 K and in a fixed cell", "program": "our DFT code", "known_error": "Against measurements, the electronic value was 5% too high on average (41 crystals). The static one was a median of 5% off (43), but up to 60% too high where a mode is soft, and over three times too high in rutile.", "pressure_at_this_lattice_GPa": 0.8, "static_permittivity": 20.6, "electronic_permittivity": 4.78}, "structure": {"about": "As relaxed above. The first 144 atoms are the film's.", "cell_in_the_plane_A": [[0.0, 7.24], [-10.074, 0.0]], "symbols": "O O O Hf Hf O O Hf Hf O O O O O O Hf Hf O O Hf Hf O O O O O O Hf Hf O O Hf Hf O O O O O O Hf Hf O O Hf Hf O O O O O O Hf Hf O O Hf Hf O O O O O O Hf Hf O O Hf Hf O O O O O O Hf Hf O O Hf Hf O O O O O O Hf Hf O O Hf Hf O O O O O O Hf Hf O O Hf Hf O O O O O O Hf Hf O O Hf Hf O O O O O O Hf Hf O O Hf Hf O O O O O O Hf Hf O O Hf Hf O O O Pd Pd Pd Pd Pd Pd Pd Pd Pd Pd Pd Pd Pd Pd Pd Pd Pd Pd Pd Pd Pd Pd Pd Pd Pd Pd Pd Pd Pd Pd Pd Pd Pd Pd Pd Pd Pd Pd Pd Pd Pd Pd Pd Pd Pd Pd Pd Pd Pd Pd Pd Pd Pd Pd Pd", "positions_A": "-3.81 7.13 37.32; -1.62 4.27 37.29; -1.21 7.04 37.13; -5.00 1.47 36.87; -5.09 5.38 36.84; -4.18 3.37 36.77; -1.77 1.88 35.99; -2.50 7.16 35.57; -2.48 3.71 35.54; -3.75 5.48 35.21; -4.29 1.07 35.11; -1.21 5.43 35.11; -3.76 3.34 33.75; -1.81 0.51 33.70; -1.23 3.25 33.62; -5.00 5.04 33.43; -5.04 1.59 33.27; -4.33 6.87 32.83; -1.81 5.37 32.39; -2.50 3.43 31.92; -2.50 7.16 31.78; -3.76 1.76 31.59; -4.33 4.47 31.53; -1.25 1.64 31.50; -3.76 6.82 30.10; -1.82 3.98 30.07; -1.24 6.71 29.99; -5.02 1.29 29.83; -5.02 5.03 29.71; -4.34 3.09 29.19; -1.82 1.60 28.78; -2.50 6.89 28.27; -2.50 3.40 28.14; -3.77 5.22 27.99; -4.34 0.70 27.91; -1.25 5.10 27.88; -3.76 3.05 26.47; -1.82 0.22 26.44; -1.25 2.94 26.37; -5.02 4.76 26.22; -5.02 1.26 26.09; -4.34 6.56 25.58; -1.82 5.07 25.16; -2.50 3.12 24.65; -2.50 6.87 24.52; -3.76 1.45 24.37; -4.34 4.17 24.29; -1.24 1.33 24.26; -3.76 6.52 22.86; -1.82 3.69 22.82; -1.25 6.40 22.74; -5.02 0.99 22.59; -5.02 4.73 22.46; -4.34 2.79 21.96; -1.81 1.30 21.53; -2.51 6.58 21.04; -2.50 3.10 20.91; -3.77 4.93 20.76; -4.31 0.42 20.66; -1.25 4.81 20.61; -3.76 2.81 19.23; -1.78 7.13 19.21; -1.26 2.65 19.15; -5.05 4.47 18.92; -5.04 0.98 18.83; -4.31 6.25 18.34; -1.76 4.78 17.77; -2.56 2.84 17.44; -2.55 6.65 17.37; -3.74 1.17 17.28; -4.34 3.86 17.04; -1.29 1.09 17.04; -8.85 7.13 37.32; -6.66 4.27 37.29; -6.24 7.04 37.13; -10.04 1.47 36.87; -0.05 5.38 36.84; -9.22 3.37 36.77; -6.81 1.88 35.99; -7.54 7.16 35.57; -7.51 3.71 35.54; -8.79 5.48 35.21; -9.33 1.07 35.11; -6.25 5.43 35.11; -8.79 3.34 33.75; -6.85 0.51 33.70; -6.27 3.25 33.62; -10.03 5.04 33.43; 0.00 1.59 33.27; -9.37 6.87 32.83; -6.84 5.37 32.39; -7.53 3.43 31.92; -7.54 7.16 31.78; -8.80 1.76 31.59; -9.36 4.47 31.53; -6.28 1.64 31.50; -8.80 6.82 30.10; -6.86 3.98 30.07; -6.28 6.71 29.99; -10.06 1.29 29.83; -10.06 5.03 29.71; -9.38 3.09 29.19; -6.86 1.60 28.78; -7.54 6.89 28.27; -7.54 3.40 28.14; -8.80 5.22 27.99; -9.38 0.70 27.91; -6.28 5.10 27.88; -8.80 3.05 26.47; -6.86 0.21 26.44; -6.28 2.94 26.37; -10.06 4.76 26.22; -10.06 1.26 26.09; -9.38 6.56 25.58; -6.86 5.06 25.16; -7.54 3.12 24.65; -7.54 6.86 24.52; -8.80 1.45 24.37; -9.38 4.17 24.29; -6.28 1.33 24.26; -8.80 6.52 22.85; -6.86 3.68 22.82; -6.28 6.40 22.75; -10.06 0.99 22.58; -10.06 4.73 22.46; -9.37 2.78 21.96; -6.85 1.28 21.53; -7.55 6.57 21.05; -7.54 3.09 20.91; -8.81 4.91 20.74; -9.36 0.40 20.66; -6.29 4.79 20.63; -8.79 2.75 19.24; -6.81 7.08 19.22; -6.29 2.62 19.14; 0.00 4.44 18.91; 0.00 0.98 18.82; -9.39 6.24 18.31; -6.84 4.74 17.82; -7.56 2.78 17.43; -7.58 6.60 17.38; -8.75 1.11 17.25; -9.35 3.74 17.06; -6.28 0.97 17.03; -6.84 0.93 6.00; -5.65 7.14 8.24; -8.14 2.16 10.47; -6.97 1.11 12.69; -6.75 2.77 14.85; -8.67 6.19 6.00; -7.49 5.16 8.24; -9.96 0.19 10.47; -8.80 6.41 12.72; -8.60 0.77 14.98; -7.75 3.56 6.00; -6.57 2.53 8.24; -9.06 4.80 10.47; -7.91 3.79 12.67; -7.66 5.35 14.95; -1.34 6.85 6.00; -0.16 5.82 8.24; -2.65 0.84 10.46; -1.47 7.05 12.66; -1.22 1.37 14.96; -0.43 4.22 6.00; -9.32 3.19 8.24; -1.73 5.45 10.44; -0.55 4.42 12.69; -0.36 6.02 14.95; -9.58 1.58 6.00; -8.40 0.55 8.24; -0.81 2.81 10.48; -9.72 1.81 12.73; -9.52 3.46 15.01; -4.09 0.27 6.00; -2.91 6.48 8.24; -5.41 1.51 10.45; -4.26 0.48 12.65; -3.99 2.00 14.93; -3.17 4.88 6.00; -1.99 3.84 8.24; -4.49 6.10 10.47; -3.31 5.04 12.65; -3.10 6.63 14.81; -2.26 2.24 6.00; -1.08 1.21 8.24; -3.56 3.46 10.45; -2.38 2.42 12.70; -2.14 4.03 14.92; -5.92 5.53 6.00; -4.74 4.50 8.24; -7.20 6.75 10.50; -5.99 5.71 12.85; -5.84 0.10 15.03; -5.00 2.90 6.00; -3.82 1.87 8.24; -6.30 4.14 10.49; -5.11 3.10 12.69; -4.85 4.63 15.14"}, "run_times": ["structure search with the learned potential PET-MAD and D3 (199 atoms): 484 s on 16 vCPUs (AMD EPYC).", "r²SCAN+rVV10 relaxation of the stack in our DFT code (199 atoms): 701 s on 32 vCPUs (AMD EPYC).", "r²SCAN+rVV10 gating of the stack with frozen ions in our DFT code (199 atoms): 1,345 s on 32 vCPUs (AMD EPYC).", "r²SCAN+rVV10 gating of the stack with relaxed ions in our DFT code (199 atoms): 7,636 s on 60 vCPUs (Intel Xeon).", "r²SCAN+rVV10 dielectric response of the bulk crystal in our DFT code (12 atoms): 57 s on 16 vCPUs (AMD EPYC)."]}